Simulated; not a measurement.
{"formula": "SnP2N4", "space_group": "Cmm2", "property": "spin–orbit splittings at the band edges", "method": {"name": "r²SCAN with spin–orbit coupling", "program": "dft", "known_error": "In our tests on 11 semiconductors with no atom heavier than tellurium, r²SCAN's split-off energies were typically 5% under the measured ones (in Carrier and Wei, arXiv:cond-mat/0403409), while its gaps are usually too narrow, and its spin splittings have had only one test against measurement (Sakano et al., arXiv:1205.3005)."}, "notes": ["The bands, and so the gap, were made self-consistent with spin–orbit coupling, with no atom moved.", "Coordinates of k are in the reciprocal axes of the conventional cell.", "The remaining notes are on the crystal's structure and ground state.", "The gap in r²SCAN is typically 20 to 30% too narrow, by our tests."], "structure": {"cell": {"a": 11.743, "b": 11.845, "c": 8.249}, "sites": [["Sn", "4d", 0.1478, 0, 0], ["Sn", "4e", 0, 0.1492, 0.2921], ["Sn", "4e", 0, 0.349, 0.7813], ["P", "4c", 0.25, 0.25, 0.3981], ["P", "4c", 0.25, 0.25, 0.8948], ["P", "8f", 0.124, 0.3778, 0.1465], ["P", "8f", 0.1284, 0.1237, 0.6404], ["N", "4d", 0.1421, 0, 0.7278], ["N", "4d", 0.3571, 0, 0.2188], ["N", "4e", 0, 0.1443, 0.5646], ["N", "4e", 0, 0.3536, 0.0592], ["N", "8f", 0.1364, 0.2158, 0.7915], ["N", "8f", 0.1377, 0.2791, 0.2833], ["N", "8f", 0.2168, 0.1399, 0.4991], ["N", "8f", 0.2179, 0.3633, 0.9974]], "relaxed_in": "r²SCAN", "starting_structure": "a calculated one from the Open Quantum Materials Database"}, "values": {"r²SCAN_gap_without_the_coupling_eV": 3.3, "r²SCAN_gap_with_the_coupling_eV": 3.27, "valence_top_at": "zone-boundary point k = (0, 1, 0.5)", "conduction_bottom_at": "zone-boundary point k = (0, 0, 0.5)", "valence_spin_splitting_meV": 0, "valence_spin_splitting_coefficient_α_eV_Å": "under 0.05", "conduction_spin_splitting_meV": 0, "conduction_spin_splitting_coefficient_α_eV_Å": 0.06}, "ground_state": {"method": "r²SCAN", "program": "dft", "energy_above_hull_meV_per_atom": 0, "magnetic_order": "none"}, "notes_on_the_results": {"notes": ["Without the coupling, neither edge is a threefold level that lies clear of the other bands, so no split-off energy is given.", "Spins at the valence edge: the band's two branches lie within 1 meV of each other. Near the zone-boundary point k = (0, 1, 0.5) they have no splitting that is linear in k, or one with a coefficient under 0.05 eV Å. The fit gives about 0.031, which is too small to be resolved here.", "Spins at the conduction edge: the band's two branches lie within 1 meV of each other. Near the zone-boundary point k = (0, 0, 0.5) they part by 2αk, with a linear coefficient α of 0.06 eV Å along [0 1 0], under 0.05 along [1 0 0], and next to nothing at right angles to both. The spins turn the opposite way to k as k goes round the point, in Dresselhaus's pattern. Their component along any one axis makes up at most 76% of their squared length, with each direction of k weighted by its splitting squared. Rashba's pattern makes up 7% of the spins' squared length, with the same weights."]}, "run_times": {"this_property": ["r²SCAN+SOC single point with band energies (42 atoms, 3×3×3 k-mesh, with a search for the band edges over many further k-points): 3.1 min on 16 vCPUs (AMD EPYC)."]}}